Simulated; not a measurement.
{"formula": "ZnTe", "space_group": "F-43m", "property": "a dopant's or impurity's charge states, levels and formation energy", "of": {"defect": "Ge on Zn's site"}, "series": ["Guests on Zn's site in ZnTe (F-43m)", "Ge on Zn's site in different crystals"], "results": {"r²SCAN+rVV10": {"method": {"name": "r²SCAN+rVV10 supercell at one k-point, searched from several starting structures in PBEsol, corrected for its size, and set against HSE06's band edges, with the energies of the states that are stable or nearly so from a larger supercell of 128 atoms", "program": "VASP 6.6.1 for the supercells and the alignment of the band edges, and our DFT code for the host's permittivities, gap in HSE06 and competing phases, with our own scripts for the search, the relaxations and the size correction", "known_error": "As it's run here, against 16 measured levels of s and p elements on a site (12 in Si or Ge), this method was 0.09 eV off on average, or 7% of the gap (34% at worst), where guessing mid-gap is 31% off. That passed our mark. It gave no value for 2 more. The tests of the method as it's run here weren't blind: the calculation, and our rules for which values count, were refined after results on those cases had been seen, though nothing was fitted to them. Formation energies were checked only for 8 interstitial 3d metals in Si, and were 0.43 eV (16%) from measured ones on average, and mostly too low.", "formation_energies": "They are VASP's, all raised by 0.01 eV, which is our DFT code's difference from it on single points at a charge of 0, each with its own elements. That is because VASP's PAW files here are lighter."}, "values": {"host_band_gap_in_HSE06_eV": 2.32, "stable_charges": [2, 1, 0, -2], "further_charges_may_be_stable": true, "transition_levels": [{"charges": "+2/+1", "above_valence_band_eV": 0.41, "below_conduction_band_eV": 1.92}, {"charges": "+1/0", "above_valence_band_eV": 0.86, "below_conduction_band_eV": 1.46}, {"charges": "0/-2", "above_valence_band_eV": 2.25, "below_conduction_band_eV": 0.07}], "formation_energy_with_fermi_level_at_valence_band_top_eV": {"+2": -0.08, "+1": 0.33, "0": 1.19, "-1": 3.53, "-2": 5.7}, "formation_energy_with_fermi_level_in_mid_gap_eV": 1.19, "growth_for_these_energies": {"favours_the_defect": "most", "chemical_potentials_from_elements_at_0_K_eV": {"Ge": 0.0, "Zn": -0.93}, "in_equilibrium_with": ["solid GeTe from Alexandria"]}, "unpaired_electrons": {"+2": 0, "+1": 1, "0": 0, "-2": 0}, "capture_of_a_carrier": {"charge_before": 1, "captures": "electron", "zero_phonon_line_eV": 1.46, "relaxation_energy_eV": 0.26, "mean_phonon_energy_meV": 18, "huang_rhys_factor": 14.7, "classical_barrier_to_nonradiative_capture_eV": 1.4, "emission_peak_if_radiative_eV": 1.2, "emission_width_at_300_K_eV": 0.28}}, "bader_charges": {"method": "Bader's partition of r²SCAN+rVV10's density in our DFT code, on VASP's structures and spins, in units of e. They are usually much smaller than formal charges.", "by_the_cell's_charge": {"+2": {"guest": 0.5, "atom_that_it_replaces": 0.6, "nearest_neighbours": [{"element": "Te", "count": 4, "mean_charge": -0.39, "in_the_perfect_crystal": -0.6}]}, "+1": {"guest": 0.46, "atom_that_it_replaces": 0.6, "nearest_neighbours": [{"element": "Te", "count": 4, "mean_charge": -0.48, "in_the_perfect_crystal": -0.6}]}, "0": {"guest": 0.45, "atom_that_it_replaces": 0.6, "nearest_neighbours": [{"element": "Te", "count": 4, "mean_charge": -0.57, "in_the_perfect_crystal": -0.6}]}, "−2": {"guest": 0.18, "atom_that_it_replaces": 0.6, "nearest_neighbours": [{"element": "Zn", "count": 1, "mean_charge": 0.3, "in_the_perfect_crystal": 0.6}, {"element": "Te", "count": 3, "mean_charge": -0.59, "in_the_perfect_crystal": -0.6}]}}}, "second_code": {"method": "Our DFT code repeated the stable states in r²SCAN+rVV10 as single points on VASP's structures and spins, with its own PAW files and its own energies of the elements. It then searched each for a lower electronic state, with the spin free and the atoms held. The structures, the band edges, any change in a larger supercell and any hydrogen-like estimate are taken from the first calculation, so those aren't checked.", "levels_above_valence_band": {"(+2/+1)": {"VASP_eV": 0.41, "dft_eV": 0.43, "difference_as_percent_of_the_gap": 1.0}, "(+1/0)": {"VASP_eV": 0.86, "dft_eV": 0.88, "difference_as_percent_of_the_gap": 0.7}, "(0/−2)": {"VASP_eV": 2.25, "dft_eV": 2.25, "difference_as_percent_of_the_gap": -0.1}}, "formation_energy_from_the_elements_in_mid_gap": {"VASP_eV": 2.11, "dft_eV": 2.13, "difference_as_percent": 0.7}, "search_by_charge": {"+2": "It found no state more than 0.05 eV lower.", "+1": "It found no state more than 0.05 eV lower.", "0": "It found no state more than 0.05 eV lower.", "−2": "It found no state more than 0.05 eV lower."}}, "g0w0": {"method": "Our DFT code ran G₀W₀ from r²SCAN, without spin–orbit coupling, on the host's own cell, with a k-mesh of 4×4×4, and on the defect's closed shells, with the supercell's 54 sites and one k-point. A closed shell's quasiparticle gives the level with the atoms held, and our own code corrects that for the cell's size, taking its charge as a point. VASP's energy of the relaxation that follows is added where an electron leaves, and subtracted where one arrives. A level that takes several electrons at once is the mean of its steps. These levels weren't converged in the cell's size or checked against measurements, and a d or f level can depend strongly on the functional from which G₀W₀ starts.", "host's_gap_eV": 2.53, "levels": {"(+2/+1)": {"r²SCAN+rVV10's_level_as_percent_of_HSE06's_gap": 18, "G₀W₀'s_level_above_its_valence_band_eV": 0.6, "as_percent_of_its_gap": 24, "steps": [{"from_charge": 2, "to_charge": 1, "G₀W₀'s_level_with_the_atoms_held_eV": 0.89, "r²SCAN+rVV10's_relaxation_energy_eV": 0.32, "change_in_a_larger_supercell_eV": 0.04}]}, "(+1/0)": {"r²SCAN+rVV10's_level_as_percent_of_HSE06's_gap": 37, "G₀W₀'s_level_above_its_valence_band_eV": 0.99, "as_percent_of_its_gap": 39, "steps": [{"from_charge": 0, "to_charge": 1, "G₀W₀'s_level_with_the_atoms_held_eV": 0.71, "r²SCAN+rVV10's_relaxation_energy_eV": 0.25, "change_in_a_larger_supercell_eV": 0.03}]}, "(0/−2)": {"r²SCAN+rVV10's_level_as_percent_of_HSE06's_gap": 97, "G₀W₀'s_level_above_its_valence_band_eV": 2.54, "as_percent_of_its_gap": 100, "steps": [{"from_charge": 0, "to_charge": -1, "G₀W₀'s_level_with_the_atoms_held_eV": 3.23, "r²SCAN+rVV10's_relaxation_energy_eV": 0.57, "change_in_a_larger_supercell_eV": 0.02}, {"from_charge": -2, "to_charge": -1, "G₀W₀'s_level_with_the_atoms_held_eV": 1.9, "r²SCAN+rVV10's_relaxation_energy_eV": 0.43, "change_in_a_larger_supercell_eV": 0.06}]}}}}, "HSE06": {"method": {"name": "HSE06 supercell at one k-point, with the atoms relaxed from where r²SCAN+rVV10 left them after a search in PBEsol, and also from where the other hybrid did, and corrected for its size, with r²SCAN+rVV10's changes of energy in a larger supercell of 128 atoms", "program": "Our DFT code, after the semilocal runs in VASP 6.6.1, with our own scripts for the search, the relaxations and the size correction", "known_error": "As it's run here, against 18 measured levels of s and p elements on a site (13 in Si or Ge), this method was 0.08 eV off on average, or 9% of the gap (36% at worst), and mostly too high, where guessing mid-gap is 32% off. That passed our mark. The tests of the method as it's run here weren't blind: the calculation, and our rules for which values count, were refined after results on those cases had been seen, though nothing was fitted to them."}, "values": {"host_band_gap_eV": 2.32, "stable_charges": [2, 1, 0, -2], "further_charges_may_be_stable": true, "transition_levels": [{"charges": "+2/+1", "above_valence_band_eV": 0.52, "below_conduction_band_eV": 1.81}, {"charges": "+1/0", "above_valence_band_eV": 0.87, "below_conduction_band_eV": 1.46}, {"charges": "0/-2", "above_valence_band_eV": 2.32, "below_conduction_band_eV": 0.0}]}}, "DD-RSH-CAM": {"method": {"name": "DD-RSH-CAM supercell at one k-point, with the atoms relaxed from where r²SCAN+rVV10 left them after a search in PBEsol, and also from where the other hybrid did, and corrected for its size, with r²SCAN+rVV10's changes of energy in a larger supercell of 128 atoms", "program": "Our DFT code, after the semilocal runs in VASP 6.6.1, with our own scripts for the search, the relaxations and the size correction", "known_error": "As it's run here, against 16 measured levels of s and p elements on a site (13 in Si or Ge), this method was 0.10 eV off on average, or 10% of the gap (42% at worst), and mostly too high, where guessing mid-gap is 31% off. That passed our mark. It gave no value for 2 more. The tests of the method as it's run here weren't blind: the calculation, and our rules for which values count, were refined after results on those cases had been seen, though nothing was fitted to them."}, "values": {"host_band_gap_eV": 2.81, "stable_charges": [2, 1, 0, -2], "further_charges_may_be_stable": true, "transition_levels": [{"charges": "+2/+1", "above_valence_band_eV": 0.75, "below_conduction_band_eV": 2.05}, {"charges": "+1/0", "above_valence_band_eV": 1.08, "below_conduction_band_eV": 1.73}, {"charges": "0/-2", "above_valence_band_eV": 2.54, "below_conduction_band_eV": 0.27}]}}}, "formation_energy_from_the_elements_in_mid_gap": {"about": "The guest comes from its element at 0 K, and any atom that it replaces returns to its own, so no compound limits their chemical potentials. The Fermi level is in the middle of HSE06's gap, and each method has its own lowest charge there. The elements have r²SCAN's structures and magnetic orders in each method, but for weak moments and moves worth under 0.05 eV, and any change that r²SCAN found in a larger supercell is added in each. Unless it's noted otherwise, the r²SCAN and rev-vdW-DF2 values are VASP's, shifted by our DFT code's difference from it on single points in r²SCAN. The HSE06 value comes from the same code and supercells as its levels, with no dispersion forces. The rev-vdW-DF2 value comes from single points in VASP on r²SCAN's structures and spins, at each charge within 0.5 eV of the lowest in r²SCAN. HSE06's and rev-vdW-DF2's formation energies haven't been checked against measurements.", "r²SCAN+rVV10": {"program": "VASP, shifted towards our DFT code", "charge": 0, "energy_eV": 2.13}, "HSE06": {"program": "our DFT code", "charge": 0, "energy_eV": 2.29, "by_charge_with_fermi_level_at_valence_band_top_eV": {"+2": 0.91, "+1": 1.43, "0": 2.29, "−2": 6.93}}, "rev-vdW-DF2": {"program": "VASP, shifted towards our DFT code", "charge": 0, "energy_eV": 1.74}, "agreement": {"on_the_sign": "they agree", "spread_eV": 0.55, "spread_as_percent_of_the_mean_size": 27}}, "explaining_quantities": {"about": "These are for the first supercell, and the charges that came out stable, except those whose energy is only an estimate. Each functional relaxes from the last one's structure, and stops once it's predicted to gain under 8 meV more (16 in r²SCAN, after its first step), so distances may be a few hundredths of an Å off its own minimum, or still the last one's. One k-point can split bonds that should be equal, by as much as 6% for a soft centre in a narrow gap, and so a splitting of that size doesn't show a real distortion. A guest's move off its site may be false too. Orbitals are Kohn–Sham ones at the supercell's one k-point, which misses the band edges, and count from that functional's own valence-band top with no correction for the cell's charge, so they aren't transition levels. The nearest atoms needn't all be bonded.", "host_band_edges_on_r²SCAN+rVV10's_structure_with_the_mean_potentials_aligned": {"r²SCAN+rVV10": {"valence_band_top_eV": 0.0, "conduction_band_bottom_eV": 1.84}, "HSE06": {"valence_band_top_eV": -0.28, "conduction_band_bottom_eV": 2.05}}, "host_static_permittivity_in_r²SCAN_principal_values": [10.3, 10.3, 10.3], "r²SCAN+rVV10": {"moments_and_shares": "within VASP's atomic spheres", "nearest_atoms_of_the_replaced_atom_Å": {"Te": [2.63, 2.63, 2.64, 2.64]}, "by_charge": {"+2": {"nearest_atoms_Å": {"Te": [2.64, 2.64, 2.64, 2.64]}, "guest_off_its_site_Å": 0.03, "largest_move_of_a_host_atom_Å": 0.1, "the_cell's_moment_μB": 0, "highest_filled_orbital": {"eV": -0.17, "percent_on_the_guest": 0}, "lowest_empty_orbital": {"eV": 0.66, "percent_on_the_guest": 26}}, "+1": {"no_atom_moved_in_this_functional": true, "nearest_atoms_Å": {"Te": [2.74, 2.74, 2.75, 2.75]}, "guest_off_its_site_Å": 0.03, "largest_move_of_a_host_atom_Å": 0.13, "the_cell's_moment_μB": 1, "moment_on_the_guest_μB": 0.14, "highest_filled_orbital": {"eV": 0.39, "percent_on_the_guest": 23}, "lowest_empty_orbital": {"eV": 0.79, "percent_on_the_guest": 24}}, "0": {"no_atom_moved_in_this_functional": true, "nearest_atoms_Å": {"Te": [2.8, 2.81, 2.82, 2.82]}, "largest_move_of_a_host_atom_Å": 0.35, "the_cell's_moment_μB": 0, "highest_filled_orbital": {"eV": 0.6, "percent_on_the_guest": 23}, "lowest_empty_orbital": {"eV": 2.42, "percent_on_the_guest": 23}}, "-2": {"nearest_atoms_Å": {"Zn": [2.4], "Te": [2.8, 2.85, 2.87]}, "guest_off_its_site_Å": 0.91, "largest_move_of_a_host_atom_Å": 1.44, "the_cell's_moment_μB": 0, "highest_filled_orbital": {"eV": 1.12, "percent_on_the_guest": 28}, "lowest_empty_orbital": {"eV": 2.42, "percent_on_the_guest": 17}}}}, "HSE06": {"moments_and_shares": "Hirshfeld's and Voronoi's, in our DFT code", "nearest_atoms_of_the_replaced_atom_Å": {"Te": [2.63, 2.63, 2.64, 2.64]}, "by_charge": {"+2": {"nearest_atoms_Å": {"Te": [2.62, 2.62, 2.63, 2.63]}, "guest_off_its_site_Å": 0.02, "largest_move_of_a_host_atom_Å": 0.1, "the_cell's_moment_μB": 0, "highest_filled_orbital": {"eV": -0.21, "percent_on_the_guest": 0}, "lowest_empty_orbital": {"eV": 1.23, "percent_on_the_guest": 18}}, "+1": {"nearest_atoms_Å": {"Te": [2.7, 2.7, 2.72, 2.72]}, "guest_off_its_site_Å": 0.03, "largest_move_of_a_host_atom_Å": 0.1, "the_cell's_moment_μB": 1, "moment_on_the_guest_μB": 0.15, "highest_filled_orbital": {"eV": 0.62, "percent_on_the_guest": 17}, "lowest_empty_orbital": {"eV": 1.32, "percent_on_the_guest": 18}}, "0": {"nearest_atoms_Å": {"Te": [2.78, 2.78, 2.82, 2.83]}, "largest_move_of_a_host_atom_Å": 0.35, "the_cell's_moment_μB": 0, "highest_filled_orbital": {"eV": 0.69, "percent_on_the_guest": 17}, "lowest_empty_orbital": {"eV": 2.95, "percent_on_the_guest": 23}}, "-2": {"nearest_atoms_Å": {"Zn": [2.42], "Te": [2.79, 2.83, 2.87]}, "guest_off_its_site_Å": 0.92, "largest_move_of_a_host_atom_Å": 1.42, "the_cell's_moment_μB": 0, "highest_filled_orbital": {"eV": 1.21, "percent_on_the_guest": 26}, "lowest_empty_orbital": {"eV": 2.93, "percent_on_the_guest": 18}}}}, "DD-RSH-CAM": {"moments_and_shares": "Hirshfeld's and Voronoi's, in our DFT code", "nearest_atoms_of_the_replaced_atom_Å": {"Te": [2.63, 2.63, 2.64, 2.64]}, "by_charge": {"+2": {"nearest_atoms_Å": {"Te": [2.6, 2.6, 2.6, 2.6]}, "guest_off_its_site_Å": 0.02, "largest_move_of_a_host_atom_Å": 0.1, "the_cell's_moment_μB": 0, "highest_filled_orbital": {"eV": -0.21, "percent_on_the_guest": 0}, "lowest_empty_orbital": {"eV": 1.61, "percent_on_the_guest": 18}}, "+1": {"nearest_atoms_Å": {"Te": [2.7, 2.7, 2.72, 2.72]}, "guest_off_its_site_Å": 0.04, "largest_move_of_a_host_atom_Å": 0.11, "the_cell's_moment_μB": 1, "moment_on_the_guest_μB": 0.16, "highest_filled_orbital": {"eV": 0.72, "percent_on_the_guest": 17}, "lowest_empty_orbital": {"eV": 1.65, "percent_on_the_guest": 18}}, "0": {"nearest_atoms_Å": {"Te": [2.77, 2.78, 2.82, 2.82]}, "guest_off_its_site_Å": 0.43, "largest_move_of_a_host_atom_Å": 0.41, "the_cell's_moment_μB": 0, "highest_filled_orbital": {"eV": 0.68, "percent_on_the_guest": 17}, "lowest_empty_orbital": {"eV": 3.16, "percent_on_the_guest": 29}}, "-2": {"nearest_atoms_Å": {"Zn": [2.44], "Te": [2.78, 2.82, 2.87]}, "guest_off_its_site_Å": 0.93, "largest_move_of_a_host_atom_Å": 1.41, "the_cell's_moment_μB": 0, "highest_filled_orbital": {"eV": 1.38, "percent_on_the_guest": 27}, "lowest_empty_orbital": {"eV": 3.25, "percent_on_the_guest": 22}}}}}, "structure": {"host": {"relaxed_in": "r²SCAN+rVV10", "relaxed_by": "our DFT code", "cell": {"a": 6.081}, "sites": [["Zn", "4a", 0, 0, 0], ["Te", "4c", 0.25, 0.25, 0.25]], "starting_structure": "a measured one from the Crystallography Open Database"}, "defect_in_r²SCAN+rVV10": {"supercell_vectors_Å": [[9.122, 0.0, -9.122], [0.0, 9.122, -9.122], [9.122, 9.122, 0.0]], "the_16_nearest_atoms_from_the_guest_by_charge_Å": {"+2": [["Te", -1.51, -1.56, 1.5], ["Te", 1.5, -1.55, -1.51], ["Te", 1.54, 1.49, 1.54], ["Te", -1.54, 1.48, -1.55], ["Zn", 3.08, 3.05, -0.07], ["Zn", 0.06, 3.05, -3.09], ["Zn", -3.09, 3.05, 0.06], ["Zn", -0.07, 3.05, 3.09], ["Zn", -3.08, 0.03, 3.07], ["Zn", 3.07, 0.04, -3.08], ["Zn", 3.08, -0.11, 3.09], ["Zn", 3.07, -3.11, 0.07], ["Zn", -3.09, -0.12, -3.09], ["Zn", 0.07, -3.11, 3.07], ["Zn", -0.08, -3.11, -3.07], ["Zn", -3.07, -3.11, -0.08]], "+1": [["Te", 1.57, 1.61, 1.57], ["Te", -1.57, 1.62, -1.57], ["Te", -1.6, -1.56, 1.61], ["Te", 1.61, -1.56, -1.6], ["Zn", -0.03, -3.04, -3.06], ["Zn", -3.06, -3.04, -0.03], ["Zn", -3.06, -0.02, -3.06], ["Zn", 0.04, -3.04, 3.07], ["Zn", 3.07, -3.04, 0.04], ["Zn", 3.07, -0.02, 3.07], ["Zn", -3.08, 0.07, 3.09], ["Zn", 3.09, 0.07, -3.08], ["Zn", 0.05, 3.1, -3.07], ["Zn", -3.07, 3.1, 0.05], ["Zn", 3.08, 3.1, -0.04], ["Zn", -0.05, 3.1, 3.08]], "0": [["Te", -1.48, 1.84, -1.5], ["Te", 1.56, 1.77, 1.53], ["Te", -1.68, -1.38, 1.8], ["Te", 1.82, -1.36, -1.69], ["Zn", -3.02, -2.81, 0.07], ["Zn", 0.1, -2.8, -3.04], ["Zn", 0.04, -2.82, 3.13], ["Zn", -2.97, 0.26, -3.0], ["Zn", 3.16, -2.81, 0.01], ["Zn", 3.08, 0.24, 3.05], ["Zn", -3.07, 0.32, 3.17], ["Zn", 3.19, 0.31, -3.09], ["Zn", -2.99, 3.31, 0.06], ["Zn", 0.09, 3.3, -3.01], ["Zn", 0.04, 3.28, 3.06], ["Zn", 3.09, 3.27, 0.0]], "-2": [["Zn", 1.76, -1.41, 0.82], ["Te", -2.05, -0.78, 1.74], ["Te", 1.09, 2.21, 1.42], ["Te", 1.75, -1.11, -1.98], ["Te", -1.82, 2.28, -1.37], ["Zn", -0.29, -2.2, -3.09], ["Zn", -0.5, -2.33, 3.15], ["Zn", 2.67, 0.81, 3.01], ["Zn", -3.46, -2.21, 0.09], ["Zn", 2.67, 0.91, -3.18], ["Te", 1.05, -3.82, 1.63], ["Te", -1.86, -3.66, -1.48], ["Te", 4.22, -0.75, 1.55], ["Zn", -3.37, 0.92, -2.94], ["Zn", 2.59, 3.81, -0.02], ["Te", 1.1, -0.73, 4.55]]}}}, "notes": {"on all the methods": ["Charges from +2 to −2 were calculated, in a supercell of 54 atoms whose images lie 12.9 Å apart. There, at one mean-value k-point, away from Γ, VASP relaxed 64 defect structures with PBEsol, and then, with r²SCAN+rVV10, the best at each charge that the defect held. A relaxation stops, often at its first step in the second functional, once it is predicted to gain under 4 meV more in the first or 8 meV in the second (16 after its first step), and that gain is counted. One that runs out of steps may have up to 50 meV left. The size correction (after Kumagai and Oba) uses a static permittivity of 10.3. Of the structures in PBEsol, 36 began from random distortions, at charges of +2, +1, 0, −1 and −2. Where PBEsol left other forms near the best there, the lowest few were relaxed in r²SCAN+rVV10 too. Last, six in PBEsol began from the best structure of a nearby charge. That stage, with its finds carried to nearby charges, lowered the first supercell's own state by 0.16 eV at −2. Since the first supercell's size can decide between close structures, one more of them, at a charge of −2, was relaxed in r²SCAN+rVV10 in a larger one too. No clearly lower state came of that.", "That near the conduction-band bottom, and at so high a charge, (0/−2) may not lie in the gap at all, given the error of the correction for the cell's size.", "Only the nearest neighbours are listed, so longer bonds may be left out.", "Every value leaves out spin–orbit coupling, which in r²SCAN+rVV10 narrows the host's gap by 0.27 eV (15%).", "The host was relaxed with its symmetry kept. On a coarser k-mesh that both codes took, VASP's gap with the supercell's PAW files differs from our DFT code's in HSE06 by −0.140 eV (−6.0%), and in DD-RSH-CAM by −0.109 eV (−3.9%). The conduction-band bottom is set by our DFT code's gap, so depths below it from VASP's cells would change by as much against VASP's own.", "DD-RSH-CAM's share of exact exchange comes from the electronic permittivity in r²SCAN, and wasn't made self-consistent. Fitted to the screening in the random-phase approximation on r²SCAN's bands, its inverse range is 1.19 Å⁻¹.", "The search can still miss a lower structure. In 91 settled defects of a random sample, twelve further random starting structures at each charge that they held lowered the least energy at some Fermi level by over 0.1 eV in 11, in r²SCAN's first supercell. The median of those falls was 0.4 eV (17% of the gap), and the largest 1.9 eV. Counting unstable charges too, 27 of 424 states fell by over 0.1 eV. This record's values include no such further random structures.", "At a charge of −2, the stage with random starts replaced the search's earlier state, for a gain of under 0.5 eV. That earlier state may not have gone on to any larger supercell or hybrid, where it could be the lower. ", "To scale any error here, 0.1 eV is 4.3% of this crystal's gap in HSE06. The tests and other runs of ours that the methods' notes cite mostly used earlier builds of the programs."], "on r²SCAN+rVV10": ["Aligned by the mean electrostatic potential, HSE06's valence-band top lies 0.28 eV below r²SCAN+rVV10's, and its conduction-band bottom 0.21 eV above r²SCAN+rVV10's, whose gap is 1.84 eV with the supercell's settings. Unless it is said below, a deep level stays put while those edges move, so its depth changes by that edge's shift.", "With r²SCAN+rVV10, VASP also relaxed the states that are stable or nearly so in a larger supercell, of 128 atoms whose images lie 17.2 Å apart, and corrected them likewise. That changed their energies by −0.03 eV at +2, +0.01 eV at +1, +0.04 eV at 0, +0.06 eV at −1 and +0.12 eV at −2. The results include those changes, while the structures and the relaxation that follows a capture are the first cell's. Any other charge takes the change of the nearest one that was repeated. Counting from the valence-band top, the first cell alone gave (+2/+1) at 0.37 eV; (+1/0) at 0.83 eV; (0/−2) at 2.21 eV.", "The level (0/−2) takes more than one electron at once, but there the charge −1 lies 0.08 eV higher, so near that a negative U isn't shown.", "At a charge of +2, it has 4 Te at 2.64 Å, where Zn had 4 Te at 2.63 Å. At a charge of +1, with one unpaired electron and 86% of the atoms' spin on one Ge and four Te, it has 4 Te at 2.75 Å, where Zn had 4 Te at 2.63 Å. At a charge of 0, it has 4 Te at 2.81 Å, where Zn had 4 Te at 2.63 Å, and lies 0.3 Å off the site. At a charge of −2, it has 1 Zn at 2.40 Å and 3 Te at 2.80 to 2.87 Å, where Zn had 4 Te at 2.63 Å (of which 1 Te is now 3.22 Å away), and lies 0.9 Å off the site, and one Zn atom has moved 1.4 Å towards the defect's site.", "The atoms then move, by 5.0 amu^½ Å in mass-weighted distance, and give 0.26 eV to phonons, so the emission peaks at 1.20 eV. Of that relaxation, 0.05 eV is the correction for the cell's size, mostly for the ions' polarisation beyond it. The motion and its forces are only those within the cell. By the forces that set off that motion, the phonons' mean energy is 18 meV, and so the Huang–Rhys factor is 15. That makes the band 0.16 eV wide at half its height in the cold, and 0.28 eV at 300 K. The two states' parabolas cross 1.4 eV up, which is the classical barrier to capture without light. Any error in HSE06's gap passes into these energies. Stiff modes rule the phonons' mean energy, so the Huang–Rhys factor is a lower bound. In our tests of an earlier version of this method in GaN, emission peaks were 0.15 to 0.9 eV too low, or 4 to 26% of its gap.", "With the Fermi level less than 0.04 eV above the valence-band top its energy is below zero, so it would form until it had pushed the Fermi level back.", "The level (0/−2) lies inside r²SCAN's own conduction band, and would leave the gap if it moved with that edge to HSE06's.", "The chemical potentials rest on energies at 0 K in r²SCAN+rVV10, by our DFT code, of the elements, the host and any competing phases, each relaxed within its symmetry and searched for lower magnetic states in small cells. Those phases were picked from lists of known and predicted crystals by earlier calculations and learned potentials' estimates, so one may have been missed. Unmeasured cells that seem to be only the host with a little of the guest weren't counted.", "The formation energy depends only on the difference between the two chemical potentials, and other pairs may give the same."], "on HSE06": ["Our DFT code then relaxed the perfect cell and six of the defect's structures in HSE06, on the same lattice but without dispersion forces. The perfect cell's atoms hardly moved. The valence-band top is the perfect cell's highest level, moved by HSE06's step from its k-point to the true top, and the gap of 2.3 eV is HSE06's by our DFT code.", "At each structure's end our DFT code searched for a lower electronic state, with the net spin free. The atoms were held in that search, so it can miss a state that is lower only once they have moved. For the states that count it found none more than 0.03 eV lower.", "At a charge of 0 the defect was also relaxed from the structure and spin that it has in DD-RSH-CAM, which gave no clearly lower state that it holds tightly.", "With r²SCAN+rVV10, VASP also relaxed the states that are stable or nearly so in a larger supercell, of 128 atoms whose images lie 17.2 Å apart, and corrected them likewise. That changed their energies by −0.03 eV at +2, +0.01 eV at +1, +0.04 eV at 0, +0.06 eV at −1 and +0.12 eV at −2. HSE06 wasn't run in that cell, and its energies at those charges are given the same changes. Any other charge takes the change of the nearest one that was repeated.", "It takes more than one electron at once, but there the charge −1 lies 0.07 eV higher, so near that a negative U isn't shown.", "Counting from the valence-band top, the study from r²SCAN+rVV10's energies, in the same gap, has (+2/+1) at 0.41 eV; (+1/0) at 0.86 eV; (0/−2) at 2.26 eV.", "At a charge of +2, it has 4 Te at 2.63 Å, where Zn had 4 Te at 2.63 Å. At a charge of +1, with one unpaired electron and 78% of the atoms' spin on four Te and one Ge, it has 4 Te at 2.71 Å, where Zn had 4 Te at 2.63 Å. At a charge of 0, it has 4 Te at 2.78 to 2.83 Å, where Zn had 4 Te at 2.63 Å, and lies 0.3 Å off the site. At a charge of −2, it has 1 Zn at 2.42 Å and 3 Te at 2.79 to 2.87 Å, where Zn had 4 Te at 2.63 Å (of which 1 Te is now 3.22 Å away), and lies 0.9 Å off the site, and one Zn atom has moved 1.4 Å towards the defect's site.", "The defect's own relaxation in HSE06 gained 0.01 eV at +2, 0.01 eV at +1, 0.00 eV at 0, 0.04 eV at −1 and 0.01 eV at −2.", "Of that relaxation, 0.05 eV is the correction for the cell's size, mostly for the ions' polarisation beyond it. The motion and its forces are only those within the cell. By the forces that set off that motion, the phonons' mean energy is 18 meV, and so the Huang–Rhys factor is 20. That makes the band 0.18 eV wide at half its height in the cold, and 0.32 eV at 300 K. The two states' parabolas cross 0.90 eV up, which is the classical barrier to capture without light. Any error in HSE06's gap passes into these energies. Stiff modes rule the phonons' mean energy, so the Huang–Rhys factor is a lower bound. This hybrid's light, as it's calculated here, wasn't checked against measurement."], "on DD-RSH-CAM": ["Our DFT code then relaxed the perfect cell and six of the defect's structures in DD-RSH-CAM, on the same lattice but without dispersion forces. The perfect cell's atoms hardly moved. The valence-band top is the perfect cell's highest level, moved by DD-RSH-CAM's step from its k-point to the true top, and the gap of 2.8 eV is DD-RSH-CAM's by our DFT code. DD-RSH-CAM's share of exact exchange falls from 100% at short range to 13% at long range, which is the inverse of the crystal's electronic permittivity, and is half way between at 0.4 Å.", "At each structure's end our DFT code searched for a lower electronic state, with the net spin free. The atoms were held in that search, so it can miss a state that is lower only once they have moved. For the states that count it found none more than 0.03 eV lower.", "At a charge of 0 the defect was also relaxed from the structure and spin that it has in HSE06, which gave no clearly lower state that it holds tightly.", "With r²SCAN+rVV10, VASP also relaxed the states that are stable or nearly so in a larger supercell, of 128 atoms whose images lie 17.2 Å apart, and corrected them likewise. That changed their energies by −0.03 eV at +2, +0.01 eV at +1, +0.04 eV at 0, +0.06 eV at −1 and +0.12 eV at −2. DD-RSH-CAM wasn't run in that cell, and its energies at those charges are given the same changes. Any other charge takes the change of the nearest one that was repeated.", "It takes more than one electron at once, but there the charge −1 lies 0.01 eV higher, so near that a negative U isn't shown.", "Counting from the valence-band top, the study from r²SCAN+rVV10's energies, in HSE06's gap of 2.3 eV, has (+2/+1) at 0.41 eV; (+1/0) at 0.86 eV; (0/−2) at 2.26 eV.", "At a charge of +2, it has 4 Te at 2.60 Å, where Zn had 4 Te at 2.63 Å. At a charge of +1, with one unpaired electron and 79% of the atoms' spin on four Te and one Ge, it has 4 Te at 2.71 Å, where Zn had 4 Te at 2.63 Å. At a charge of 0, it has 4 Te at 2.77 to 2.82 Å, where Zn had 4 Te at 2.63 Å, and lies 0.4 Å off the site. At a charge of −2, it has 1 Zn at 2.44 Å and 3 Te at 2.78 to 2.87 Å, where Zn had 4 Te at 2.63 Å (of which 1 Te is now 3.17 Å away), and lies 0.9 Å off the site, and one Zn atom has moved 1.4 Å towards the defect's site.", "The defect's own relaxation in DD-RSH-CAM gained 0.01 eV at +2, 0.02 eV at +1, 0.04 eV at 0, 0.06 eV at −1 and 0.05 eV at −2.", "Of that relaxation, 0.05 eV is the correction for the cell's size, mostly for the ions' polarisation beyond it. The motion and its forces are only those within the cell. By the forces that set off that motion, the phonons' mean energy is 17 meV, and so the Huang–Rhys factor is 21. That makes the band 0.18 eV wide at half its height in the cold, and 0.33 eV at 300 K. The two states' parabolas cross 1.3 eV up, which is the classical barrier to capture without light. Any error in DD-RSH-CAM's gap passes into these energies. Stiff modes rule the phonons' mean energy, so the Huang–Rhys factor is a lower bound. This hybrid's light, as it's calculated here, wasn't checked against measurement."]}, "run_times": ["HSE06 single point, with a search for lower states, in our DFT code, 2 runs (54 atoms): 170 to 269 s each on 8 vCPUs (AMD EPYC, Intel Xeon).", "HSE06 relaxation, with a search for lower states, in our DFT code, 7 runs (54 atoms): 138 to 1,740 s each on 8 vCPUs (AMD EPYC, Intel Xeon).", "HSE06 band edges of the host in our DFT code (2 atoms): 6 s on 16 vCPUs (AMD EPYC).", "DD-RSH-CAM single point, with a search for lower states, in our DFT code, 2 runs (54 atoms): 118 to 371 s each on 8 vCPUs (AMD EPYC).", "DD-RSH-CAM relaxation, with a search for lower states, in our DFT code, 7 runs (54 atoms): 108 to 1,679 s each on 8 vCPUs (AMD EPYC, Intel Xeon).", "DD-RSH-CAM band edges of the host in our DFT code (2 atoms): 7 s on 16 vCPUs (AMD EPYC).", "HSE06 single point of a reference in our DFT code, 2 runs (2 atoms): 15 to 16 s each on 8 vCPUs (AMD EPYC).", "r²SCAN+rVV10 single point, with a search for lower states, in our DFT code, 5 runs (54 atoms): 56 to 172 s each on 8 vCPUs (AMD EPYC, Intel Xeon).", "r²SCAN+rVV10 single point of a reference in our DFT code, 2 runs (2 atoms): 5 to 6 s each on 8 vCPUs (AMD EPYC, Intel Xeon).", "G₀W₀ of the host in our DFT code (2 atoms): 7 s on 16 vCPUs (AMD EPYC).", "G₀W₀ of a doped supercell in our DFT code, 3 runs (54 atoms): 90 to 128 s each on 16 vCPUs (AMD EPYC, Intel Xeon)."]}